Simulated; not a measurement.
{"series": "Guests making the same hops into vacancies of amorphous W₂C, in which only the guest changes", "guest": "W", "host": "amorphous W₂C", "what": "One W atom on a site of W, hopping into a vacancy of that site's element beside it. A real glass needn't diffuse by vacancies, which can close up, above all when it's warm.", "method": "Plane-wave PAW DFT in our DFT code, in neutral cells at the host's own lattice, with a Gaussian smearing of 0.1 eV and no vibrational terms. r²SCAN relaxed the atoms to about 0.025 eV/Å, and ran climbing-image elastic bands to 0.06, at the one k-point (¼, ¼, ¼) and without the program's default test that a top has only one unstable direction. Its energies are single points with a search for lower electronic states, on a shifted 2×2×2 mesh, with a smooth cutoff centred on 510 eV, and are extrapolated to no smearing. PBEsol and RPBE have the same structures, scaled to the host's volume in that functional, with no relaxation or search of their own, so a very low barrier can come out negative. They start from r²SCAN's state, or for a foreign guest from V to Ni afresh, with a moment on it.", "search": "The learned potential PET-MAD-S 1.6 tried 24 random vacancies, each with up to three of its nearest like atoms. 24 stayed open at both ends of a hop with a barrier, and each took its easiest such hop. r²SCAN ran 12 of them for the host's own atom, and these are among those that it confirmed. So they aren't a fair sample of all its sites, and probably favour that atom over a guest. A guest starts from that atom's band. The potential also relaxed three bowed paths for it, and r²SCAN ran the lowest that went another way, if that was about as low. Other neighbours' hops, and the vacancy's way back round the guest, weren't tried.", "definitions": "The substitution energy is that of exchanging a host atom for the guest, with both elements as reservoirs. It and the binding count from any lower state to which the host relaxed once its atom was put back (host_settled_by_eV). A vacancy's formation energy is against its own element too. The binding is positive where the guest makes the vacancy cheaper to form. The barrier is the path's top over its start. The activation over the host's own atom is the guest's barrier, less that atom's on the same hop and less the binding. An element's reference is its crystal, relaxed in each functional: body-centred cubic W. A rate is (kT/h) exp(−barrier/kT), with that prefactor assumed, for a guest that is already at the start. It ignores the hop back, and so is no rate of diffusion. Neighbours lie within 0.45 Å of the sum of the two covalent radii. Charges and volumes are Bader's, and are null where the program warned of unstable basins at or beside the guest, and for Be, whose charges proved erratic. Moments are Hirshfeld's, and in a host that is otherwise no magnet a small one on the cell alone may be an artefact. atoms_near lists those within 3.6 Å of the guest, by their x, y and z from it in Å. band is at the one k-point, and gives each image's distance of the guest from its start in Å, and its energy in eV. Of the other bands, an unfinished one was usually stopped as too high, so its top is no saddle, and one to no well ends under 0.05 eV below its top. band's_warnings are the program's own codes. estimated_change_at_a_relaxed_volume_eV comes from the pressures and the bulk modulus, and isn't included in any value.", "lab_check": "This sort of host hasn't been checked. In metallic glasses, changes between guests in the main method's mean activation over the host's own atom missed those in measured activation energies of diffusion by 105% of their size.", "known_errors": "Sites differ, and one guest's barriers in one host scatter by a median 60% of their mean. A missed path leaves a barrier too high. Twice as many bowed paths from another seed moved 48 barriers by a mean of 0.000 eV (0.0% of their mean size). Going from the one k-point to the mesh moved 1309 barriers of voids and vacancies by a mean of 0.05 eV (5% of their mean size), and a 3×3×3 mesh then moved 16 voids' barriers by a mean of 0.02 eV (1% of their mean size). VASP's r²SCAN, on the same structures, differed from 23 barriers by a mean of 0.005 eV (0.5% of their mean size). The test of a top's order left 13 voids' barriers unchanged, 12 of them in metallic glasses. Three more, in trial cells of nitrides, gave no comparison, as the repeat found a lower start. No larger cell was tried.", "the_host": {"cells": "3 periodic cells with no surface, chosen from four or five for a low energy and no strong Bragg peak, though so small a cell can be partly ordered or demixed. Learned potentials quenched them from the melt (NEP89, under 1 GPa, at about 200 and 800 K/ps). The learned PET-MAD-S 1.6 annealed each briefly and kept whichever of 510 or more local disturbances, swaps of unlike atoms among them, lowered it, and r²SCAN relaxed it to about zero stress. Such a glass can still settle further, and a deposited film can be more porous, less pure or crystalline.", "atoms_in_a_cell": {"C": 36, "W": 72}, "in_r²SCAN_without_spin": {"density_g_cm3": 16.52, "one_cell's_rough_bulk_modulus_GPa": 310, "states_at_the_Fermi_level_per_eV_and_atom": 0.44, "mean_Bader_charges_e": {"C": -1.6, "W": 0.8}}}, "over_the_hops": {"on_W_sites": {"barrier_eV": {"count": 4, "mean": {"r²SCAN": 0.84, "PBEsol": 0.78, "RPBE": 0.81}, "r²SCAN's_range": [0.36, 1.32], "r²SCAN's_standard_error": 0.21, "methods'_agreement_beyond_0.05_eV": {"on_each_member's_sign": {"agree": 4, "disagree": 0}, "on_each_pair's_order": {"agree": 6, "disagree": 0}}}}}, "hops": [{"hop": 1, "cell": 2, "between_sites_of": "W", "barrier_eV": {"r²SCAN": 1.32, "PBEsol": 1.24, "RPBE": 1.26}, "end_over_start_eV": {"r²SCAN": -0.43, "PBEsol": -0.42, "RPBE": -0.41}, "vacancy's_formation_energy_with_no_guest_eV": {"r²SCAN": 1.78, "PBEsol": 2.27, "RPBE": 1.76}, "log10_of_the_hop's_rate_per_s": {"100 °C": {"r²SCAN": -4.9, "PBEsol": -3.9, "RPBE": -4.1, "spread": 1.0}, "400 °C": {"r²SCAN": 3.3, "PBEsol": 3.8, "RPBE": 3.7, "spread": 0.5}}, "in_r²SCAN": {"at_the_start": {"neighbours": {"C": {"count": 4, "shortest_Å": 2.08, "mean_Å": 2.16}, "W": {"count": 10, "shortest_Å": 2.77, "mean_Å": 3.03}}, "charge_e": 1.23, "volume_Å³": 14.4, "moment_μB": 0.0, "atoms_near": "C -0.88 -1.50 1.14; C -0.86 1.95 0.20; C 0.12 -0.11 -2.16; C 2.01 -1.00 -0.15; W 2.06 0.91 -1.61; W -0.56 1.88 -1.97; W 0.98 -2.45 1.23; W 1.08 2.73 0.40; W 1.27 -2.03 -1.80; W -2.16 -0.73 -1.98; W -2.80 1.30 -0.36; W -2.85 -0.98 0.94; W -1.19 -3.06 -0.34; W 3.21 0.52 0.86; C -0.79 -2.57 -2.26"}, "at_the_top": {"neighbours": {"C": {"count": 4, "shortest_Å": 2.09, "mean_Å": 2.4}, "W": {"count": 11, "shortest_Å": 2.75, "mean_Å": 3.17}}, "charge_e": 1.09, "volume_Å³": 15.7, "moment_μB": 0.0, "atoms_near": "C -0.92 -1.85 -0.33; C -0.95 1.64 -0.93; C 1.87 -1.37 -1.32; C -0.21 1.22 2.45; W 1.08 2.38 -0.87; W 0.71 -0.85 2.64; W 1.84 1.50 1.65; W 0.88 -2.85 -0.03; W -1.28 -2.22 1.73; C 2.66 -0.38 1.65; W 3.16 0.11 -0.38; W 1.82 0.36 -2.75; W -2.96 -1.46 -0.41; W -2.85 0.87 -1.64; W -0.60 1.35 -3.07"}, "moving_most_across_the_top": "the guest", "at_the_end": {"neighbours": {"C": {"count": 3, "shortest_Å": 2.11, "mean_Å": 2.13}, "W": {"count": 12, "shortest_Å": 2.95, "mean_Å": 3.12}}, "charge_e": 1.03, "volume_Å³": 15.6, "moment_μB": 0.0}, "jump_Å": 2.87, "neighbours_left_behind": 10, "other_atoms_that_moved_over_1_Å": [], "band": [[0.0, 0.0], [0.1, 0.06], [0.4, 0.51], [1.0, 0.95], [1.4, 1.3], [1.7, 0.87], [1.8, 0.54], [2.0, 0.49], [2.4, 0.17], [2.7, -0.36], [2.9, -0.55]], "moved_with_spin": false, "rise_in_the_cell's_pressure_from_start_to_top_GPa": -0.85, "estimated_change_at_a_relaxed_volume_eV": {"barrier": -0.02}}}, {"hop": 2, "cell": 2, "between_sites_of": "W", "barrier_eV": {"r²SCAN": 1.02, "PBEsol": 0.95, "RPBE": 0.97}, "end_over_start_eV": {"r²SCAN": 0.47, "PBEsol": 0.46, "RPBE": 0.42}, "vacancy's_formation_energy_with_no_guest_eV": {"r²SCAN": -0.14, "PBEsol": 0.26, "RPBE": -0.09}, "log10_of_the_hop's_rate_per_s": {"100 °C": {"r²SCAN": -0.9, "PBEsol": 0.0, "RPBE": -0.2, "spread": 0.9}, "400 °C": {"r²SCAN": 5.5, "PBEsol": 6.0, "RPBE": 5.9, "spread": 0.5}}, "in_r²SCAN": {"at_the_start": {"neighbours": {"C": {"count": 4, "shortest_Å": 2.23, "mean_Å": 2.31}, "W": {"count": 9, "shortest_Å": 2.6, "mean_Å": 2.87}}, "charge_e": 0.74, "volume_Å³": 14.5, "moment_μB": 0.0, "atoms_near": "C 2.16 0.47 0.31; C -2.06 -0.85 -0.57; C -0.25 -1.75 1.53; C 0.78 -1.01 -2.01; W 1.18 -0.24 2.30; W 1.76 0.90 -1.81; W -1.11 -0.06 -2.51; W -2.62 1.14 -0.35; W -2.25 -0.88 1.61; W -0.99 -2.72 -0.20; W -1.02 1.97 1.96; W -0.44 2.76 -0.98; W 1.79 2.60 0.70"}, "at_the_top": {"neighbours": {"C": {"count": 4, "shortest_Å": 2.04, "mean_Å": 2.29}, "W": {"count": 11, "shortest_Å": 2.65, "mean_Å": 3.07}}, "charge_e": 1.03, "volume_Å³": 14.4, "moment_μB": 0.0, "atoms_near": "C -0.19 0.41 -1.99; C 1.02 1.82 0.59; C -2.33 0.54 -0.02; C -1.05 -0.51 2.26; W -1.98 -1.75 0.26; W -0.02 1.31 2.54; W 0.69 2.32 -1.53; W 0.35 -2.13 1.93; W 1.67 -0.59 -2.29; W 0.81 -2.81 -1.00; W -2.14 1.25 -2.01; W -1.14 -1.49 -2.60; W 3.02 1.24 -0.47; W 2.98 -1.43 0.32; W -2.88 0.56 1.94"}, "moving_most_across_the_top": "the guest", "at_the_end": {"neighbours": {"C": {"count": 3, "shortest_Å": 2.11, "mean_Å": 2.18}, "W": {"count": 10, "shortest_Å": 2.71, "mean_Å": 3.0}}, "charge_e": 0.78, "volume_Å³": 15.2, "moment_μB": 0.0}, "jump_Å": 1.96, "neighbours_left_behind": 6, "other_atoms_that_moved_over_1_Å": [], "band": [[0.0, 0.0], [0.4, 0.57], [0.9, 0.95], [1.1, 1.0], [1.4, 0.99], [1.7, 1.12], [2.0, 0.67], [2.0, 0.41]], "moved_with_spin": false, "rise_in_the_cell's_pressure_from_start_to_top_GPa": -0.41, "estimated_change_at_a_relaxed_volume_eV": {"barrier": -0.02}}}, {"hop": 3, "cell": 3, "between_sites_of": "W", "barrier_eV": {"r²SCAN": 0.36, "PBEsol": 0.34, "RPBE": 0.36}, "end_over_start_eV": {"r²SCAN": -0.9, "PBEsol": -0.8, "RPBE": -0.91}, "vacancy's_formation_energy_with_no_guest_eV": {"r²SCAN": 1.84, "PBEsol": 2.07, "RPBE": 1.82}, "log10_of_the_hop's_rate_per_s": {"100 °C": {"r²SCAN": 8.1, "PBEsol": 8.4, "RPBE": 8.0, "spread": 0.4}, "400 °C": {"r²SCAN": 10.5, "PBEsol": 10.6, "RPBE": 10.5, "spread": 0.1}}, "in_r²SCAN": {"at_the_start": {"neighbours": {"C": {"count": 3, "shortest_Å": 2.06, "mean_Å": 2.25}, "W": {"count": 10, "shortest_Å": 2.83, "mean_Å": 3.18}}, "charge_e": 0.97, "volume_Å³": 16.8, "moment_μB": 0.0, "atoms_near": "C 1.05 -1.73 0.34; C -0.16 -0.41 -2.07; C 1.55 1.40 1.50; W 1.82 -0.58 2.09; W 2.43 1.43 -0.38; W -1.63 -1.86 -1.56; W 2.40 -1.27 -1.25; W -2.59 -1.33 1.27; W -0.57 -3.03 0.90; W -1.60 1.25 -2.59; C -2.16 2.40 0.81; W -0.71 -0.59 3.31; W 0.74 3.14 -1.32; C -3.35 -1.03 -0.64; W 1.09 1.08 -3.22"}, "at_the_top": {"neighbours": {"C": {"count": 4, "shortest_Å": 2.06, "mean_Å": 2.57}, "W": {"count": 13, "shortest_Å": 2.89, "mean_Å": 3.27}}, "charge_e": 0.82, "volume_Å³": 17.5, "moment_μB": 0.0, "atoms_near": "C 0.12 -0.80 -1.90; C 1.34 -2.32 0.37; C 1.85 1.02 1.73; C -1.77 1.90 0.98; W 2.70 1.01 -0.19; W -1.32 0.82 -2.44; W -1.31 -2.31 -1.36; W 2.06 -1.02 1.97; W 1.06 2.72 -1.14; W -2.31 -1.78 1.45; W -3.25 0.57 0.10; W 2.71 -1.67 -0.99; W 1.38 0.67 -3.02; C -3.04 -1.45 -0.47; W -1.66 2.85 -0.85; W -2.13 0.92 2.74"}, "moving_most_across_the_top": "the guest", "at_the_end": {"neighbours": {"C": {"count": 2, "shortest_Å": 2.11, "mean_Å": 2.13}, "W": {"count": 12, "shortest_Å": 2.84, "mean_Å": 3.14}}, "charge_e": 0.67, "volume_Å³": 18.7, "moment_μB": 0.0}, "jump_Å": 1.65, "neighbours_left_behind": 6, "other_atoms_that_moved_over_1_Å": [], "band": [[0.0, 0.0], [0.1, 0.07], [0.6, 0.29], [0.9, 0.06], [1.1, -0.23], [1.3, -0.45], [1.4, -0.69], [1.6, -0.93], [1.6, -1.0]], "moved_with_spin": false, "rise_in_the_cell's_pressure_from_start_to_top_GPa": -0.4, "estimated_change_at_a_relaxed_volume_eV": {"barrier": -0.03}}}, {"hop": 4, "cell": 3, "between_sites_of": "W", "barrier_eV": {"r²SCAN": 0.66, "PBEsol": 0.6, "RPBE": 0.65}, "end_over_start_eV": {"r²SCAN": -0.09, "PBEsol": 0.08, "RPBE": 0.0}, "vacancy's_formation_energy_with_no_guest_eV": {"r²SCAN": 0.94, "PBEsol": 1.28, "RPBE": 0.91}, "log10_of_the_hop's_rate_per_s": {"100 °C": {"r²SCAN": 4.0, "PBEsol": 4.8, "RPBE": 4.1, "spread": 0.8}, "400 °C": {"r²SCAN": 8.2, "PBEsol": 8.6, "RPBE": 8.3, "spread": 0.4}}, "in_r²SCAN": {"at_the_start": {"neighbours": {"C": {"count": 3, "shortest_Å": 2.07, "mean_Å": 2.12}, "W": {"count": 11, "shortest_Å": 2.68, "mean_Å": 3.03}}, "charge_e": 1.02, "volume_Å³": 14.5, "moment_μB": 0.0, "atoms_near": "C -1.34 -0.81 1.36; C 2.02 -0.42 0.23; C 0.36 1.93 -1.02; W -1.06 -2.46 -0.15; W -0.15 2.73 0.84; W 2.35 1.71 -0.16; W 1.85 0.19 2.25; W 1.54 -2.42 0.63; W -1.95 -0.60 -2.13; W 0.68 0.82 -2.76; W -0.82 0.61 2.87; W -0.08 -2.02 2.64; W 2.64 -1.17 -1.65; C -3.02 0.95 -1.32; W -1.56 2.29 -2.05"}, "at_the_top": {"neighbours": {"C": {"count": 4, "shortest_Å": 2.09, "mean_Å": 2.32}, "W": {"count": 11, "shortest_Å": 2.68, "mean_Å": 3.12}}, "charge_e": 1.0, "volume_Å³": 14.9, "moment_μB": 0.0, "atoms_near": "C -0.85 -1.15 1.52; C 0.92 1.74 -1.02; C 2.34 -0.71 0.31; C -2.22 0.63 -0.95; W 0.34 2.48 0.95; W -0.64 -2.65 -0.10; W -0.98 2.03 -1.89; W -1.64 -0.93 -2.26; W 1.17 0.47 -2.70; W -0.34 0.26 3.01; W 2.77 1.32 -0.10; W 2.28 -0.14 2.31; W 1.93 -2.67 0.69"}, "moving_most_across_the_top": "the guest", "at_the_end": {"neighbours": {"C": {"count": 3, "shortest_Å": 2.04, "mean_Å": 2.28}, "W": {"count": 9, "shortest_Å": 2.66, "mean_Å": 2.99}}, "charge_e": 0.81, "volume_Å³": 15.9, "moment_μB": 0.0}, "jump_Å": 2.1, "neighbours_left_behind": 7, "other_atoms_that_moved_over_1_Å": [], "band": [[0.0, 0.0], [0.2, 0.22], [0.6, 0.68], [1.0, 0.4], [1.3, 0.18], [1.7, 0.05], [2.1, -0.12]], "moved_with_spin": false, "rise_in_the_cell's_pressure_from_start_to_top_GPa": -0.57, "estimated_change_at_a_relaxed_volume_eV": {"barrier": -0.02}}}], "run_times": ["r²SCAN relaxations and elastic bands in our DFT code, for a hop into a vacancy, 4 runs (107 atoms): 27 to 54 s each on one H200.", "searches for lower electronic states, and single points in r²SCAN, PBEsol and RPBE, in our DFT code, 7 runs (107 to 108 atoms): 27 to 97 s each on one H200.", "r²SCAN relaxation of an element's crystal in our DFT code (1 atoms): 9 s on 8 vCPUs (AMD EPYC).", "PBEsol relaxation of an element's crystal in our DFT code (1 atoms): 7 s on 8 vCPUs (AMD EPYC).", "RPBE relaxation of an element's crystal in our DFT code (1 atoms): 8 s on 8 vCPUs (AMD EPYC)."]}